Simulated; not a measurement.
{"formula": "C17H14O4", "space_group": "P-1", "property": "spin–orbit splittings at the band edges", "method": {"name": "r²SCAN with spin–orbit coupling", "program": "dft", "known_error": "In our tests on 11 semiconductors with no atom heavier than tellurium, r²SCAN's split-off energies were typically 5% under the measured ones (in Carrier and Wei, arXiv:cond-mat/0403409), while its gaps are usually too narrow, and its spin splittings have had only one test against measurement (Sakano et al., arXiv:1205.3005)."}, "notes": ["The bands, and so the gap, were made self-consistent with spin–orbit coupling, with no atom moved.", "The crystal has an inversion, which with time reversal keeps every level twofold, so no band's spins are split.", "Coordinates of k are in the reciprocal axes of the conventional cell."], "caution": "The crystal's structure or ground state is in some doubt; see the notes after the results.", "structure": {"cell": {"a": 6.07, "b": 7.194, "c": 14.255, "alpha": 87.57, "beta": 88.35, "gamma": 79.55}, "sites": [["C", "2i", 0.0114, 0.0861, 0.2267], ["C", "2i", 0.0377, 0.2697, 0.1808], ["C", "2i", 0.0705, 0.6237, 0.097], ["C", "2i", 0.1351, 0.4103, 0.8655], ["C", "2i", 0.1507, 0.5851, 0.8253], ["C", "2i", 0.2082, 0.7827, 0.2927], ["C", "2i", 0.2134, 0.9623, 0.262], ["C", "2i", 0.2426, 0.3069, 0.1445], ["C", "2i", 0.2374, 0.4229, 0.5984], ["C", "2i", 0.2402, 0.9138, 0.5426], ["C", "2i", 0.2599, 0.4811, 0.1022], ["C", "2i", 0.2762, 0.8418, 0.0223], ["C", "2i", 0.2707, 0.6061, 0.5824], ["C", "2i", 0.358, 0.4602, 0.354], ["C", "2i", 0.3892, 0.6486, 0.3344], ["C", "2i", 0.4093, 0.2972, 0.6419], ["C", "2i", 0.4687, 0.6627, 0.6054], ["H", "2i", 0.0508, 0.7332, 0.2853], ["H", "2i", 0.0859, 0.3787, 0.5769], ["H", "2i", 0.1468, 1.0169, 0.5901], ["H", "2i", 0.2033, 0.4154, 0.3371], ["H", "2i", 0.2367, 0.9872, 0.9953], ["H", "2i", 0.2772, 0.2949, 0.8665], ["H", "2i", 0.2538, 0.9713, 0.4712], ["H", "2i", 0.3086, 0.6117, 0.7951], ["H", "2i", 0.3407, 0.7493, 0.9653], ["H", "2i", 0.3668, 0.0192, 0.264], ["H", "2i", 0.3926, 0.1991, 0.1494], ["H", "2i", 0.3989, 0.8287, 0.078], ["H", "2i", 0.4204, 0.5067, 0.0751], ["H", "2i", 0.3859, 0.1539, 0.6585], ["O", "2i", 0.0698, 0.798, 0.0587], ["O", "2i", 0.1287, 0.7532, 0.542], ["O", "2i", 0.1772, 0.9556, 0.7628], ["O", "2i", 0.46, 0.8478, 0.5781]], "relaxed_in": "r²SCAN+rVV10", "starting_structure": "a measured one from the Crystallography Open Database"}, "values": {"r²SCAN_gap_without_the_coupling_eV": 1.9, "r²SCAN_gap_with_the_coupling_eV": 1.9, "valence_top_at": "near k = (0.21, 0.46, −0.17)", "conduction_bottom_at": "zone-boundary point k = (0.5, 0, 0.5)", "valence_spin_splitting_meV": 0, "valence_spin_splitting_coefficient_α_eV_Å": 0, "conduction_spin_splitting_meV": 0, "conduction_spin_splitting_coefficient_α_eV_Å": 0}, "ground_state": {"method": "r²SCAN+rVV10", "program": "dft", "energy_above_hull_meV_per_atom": 249, "magnetic_order": "none"}, "notes_on_the_results": {"notes": ["Without the coupling, neither edge is a threefold level that lies clear of the other bands, so no split-off energy is given.", "The remaining notes are on the crystal's structure and ground state.", "Its volume ends 8% smaller than in the measured structure from which it began. The calculation leaves out thermal and zero-point expansion.", "In our tests on crystals of molecules, so narrow a gap in r²SCAN+rVV10 was typically 25 to 40% narrower than HSE06's, which may itself be too narrow."]}, "run_times": {"this_property": ["r²SCAN single point, 2 runs (70 atoms): 9 s (16 k-points) and 15 s (72 k-points) on 16 vCPUs.", "r²SCAN single point with band energies, 2 runs (70 atoms, 16 k-points): 21 s (bands at 29 k-points) and 33 s (bands at 72 k-points) on 16 vCPUs (Intel Xeon).", "r²SCAN+SOC single point with band energies (70 atoms, 16 k-points, with a search for the band edges over many further k-points): 53 s on 16 vCPUs (Intel Xeon).", "Together these used 35 vCPU-minutes."]}}